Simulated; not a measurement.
{"formula": "RbCrF4", "space_group": "C2/c", "property": "a calculation that gave no result", "of": {"calculation": "magnetocrystalline anisotropy", "settings": {"functional": "r2SCAN", "self-consistent": false}}, "method": {"name": "magnetocrystalline anisotropy, for the crystal as relaxed in r²SCAN+U (U = 1 eV on Cr)", "program": "dft"}, "notes": ["The remaining notes are on the crystal's structure and ground state.", "In our tests on five chlorides and bromides, the gap in r²SCAN with a U was up to 1.5 eV too narrow. We have tested no fluoride, whose gap may be several eV too narrow.", "r²SCAN+U can choose the wrong magnetic order, or give one to a crystal that really has none."], "structure": {"cell": {"a": 13.809, "b": 5.251, "c": 5.249, "beta": 111.23}, "sites": [["Rb", "4e", 0, 0.2388, 0.25], ["Cr", "4c", 0.25, 0.25, 0], ["F", "8f", 0.105, 0.2881, 0.849], ["F", "8f", 0.2331, 0.0659, 0.2995]], "relaxed_in": "r²SCAN+U (U = 1 eV on Cr)", "starting_structure": "a calculated one from the Alexandria database"}, "ground_state": {"method": "r²SCAN+U", "program": "dft", "energy_above_hull_meV_per_atom": 1, "magnetic_order": "antiferromagnetic"}, "notes_on_the_results": {"notes": ["The anisotropy is not settled, since second variation comes out unstable, and self-consistent runs alone aren't made for an order of so low a symmetry. The finest k-mesh has 60 points, with a smearing of 0.05 eV. An unstable response may be the method's fault, or the calculated collinear order may be no minimum."]}, "run_times": {"this_calculation": ["r²SCAN single point with force-theorem magnetic anisotropy, stopped by an error, 3 runs (12 atoms, 60 k-points, spin-polarised): 12 to 33 s each on 16 vCPUs, summing to 68 s.", "r²SCAN single point (12 atoms, 60 k-points, spin-polarised): 43 s on 4 vCPUs (Intel Xeon).", "pymatgen, Ewald sums of magnetic dipoles: 2 s on 4 vCPUs (AMD EPYC).", "Together these used 21 vCPU-minutes."]}}